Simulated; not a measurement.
{"formula": "Y2NiSb2", "space_group": "P6_3/mmc", "property": "plasma frequency and Fermi velocity", "method": {"name": "r²SCAN", "program": "The DFT code and BoltzTraP2 26.3.1", "known_error": "In our tests on 28 metals, its plasma frequencies missed the measured ones by 13% in the median and were mostly too high, most of all in the magnets Fe and FeSn, at 1.7 and 2.6 times the measured."}, "notes": ["BoltzTraP2 interpolated the bands from 81 irreducible k-points. The sums over the Fermi surface are at 300 K, without spin–orbit coupling. The plasma frequency is Drude's, unscreened. All electrons are taken to have one mean free path λ, which isn't calculated. Correlations that make electrons heavier are left out."], "values": {"plasma_frequency_eV": 1.73, "rms_fermi_velocity_1e5_m_per_s": 3.81, "resistivity_times_mean_free_path_1e-16_ohm_m2": 68.4, "lowest_plasma_frequency_eV": 1.37, "highest_plasma_frequency_eV": 1.88, "resistivity_times_mean_free_path_along_best_axis_1e-16_ohm_m2": 61.4, "resistivity_times_mean_free_path_along_worst_axis_1e-16_ohm_m2": 89.0}, "structure": {"cell": {"a": 4.35, "c": 14.927}, "sites": [["Y", "4f", "1/3", "2/3", 0.6201], ["Ni", "2b", 0, 0, 0.25], ["Sb", "2a", 0, 0, 0], ["Sb", "2c", "1/3", "2/3", 0.25]], "relaxed_in": "r²SCAN", "starting_structure": "a calculated one from the Alexandria database"}, "ground_state": {"method": "r²SCAN", "program": "dft", "energy_above_hull_meV_per_atom": 60, "magnetic_order": "none"}, "notes_on_the_results": {"notes": ["The plasma frequency is 1.88 eV in the ab plane and 1.37 along c, with a root mean square of 1.73. On their own k-mesh, these sums have 0.19 states per eV and atom at the Fermi level.", "The resistivity times λ is 61.4 × 10⁻¹⁶ Ω m² in the ab plane and 89.0 along c, with a harmonic mean of 68.4."]}, "run_times": {"this_property": ["r²SCAN single point with band energies (10 atoms, 243 k-points, bands at 48 k-points): 21 s on 4 vCPUs (AMD EPYC).", "r²SCAN single point with band energies, 2 runs (10 atoms, 243 k-points): 10 s (bands at 81 k-points) and 23 s (bands at 320 k-points) on 16 vCPUs (AMD EPYC).", "BoltzTraP2, band interpolation and Boltzmann transport, 2 runs (10 atoms, 7 bands): 3 s (81 irreducible k-points) and 4 s (48 irreducible k-points) on 4 vCPUs (AMD EPYC).", "Together these used 11 vCPU-minutes."]}}